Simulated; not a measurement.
{"formula": "Ag2VF7", "space_group": "C2/c", "property": "orbital make-up of the electronic states", "method": {"name": "r²SCAN, with Löwdin's projections of the states", "program": "our DFT code", "known_error": "In our tests on 61 crystals, our DFT code and VASP agreed within 0.05 eV on a centre and 1 point on a share nine times in ten, but another choice of orbitals often changes a share by 10 to 60% of itself, and typically moves a centre by 0.1 eV, or by 0.3 for an early metal's d and 0.7 for a metal's p."}, "notes": ["Our DFT code projects the states on free atoms' orbitals, made orthogonal by Löwdin's method, and our own script averages over energy, so counts and shares are approximate.", "A shell's centre is the mean energy of the middle 80% of its filled states, over all its element's atoms, and its marks are the means around their 10% and 90% points. Its count includes its share of the bonds, so a formally empty shell has one too.", "What a shell has below the lowest energy that is counted, as in the 2s bands of N, O and F, is left out, so its count can be short.", "Energies are from the valence-band top, and states are counted down to −12 eV. A shell may have gaps between its marks, so its centre is a mean and needn't be a level. Weight in a distant band can pull a mark far out, and the centre too.", "The shares of the highest filled and the lowest empty state are means over any states that are degenerate with them. Those within 0.3 eV can differ, since a flatter band nearby can outweigh that state.", "The rest of the states lies in shells that aren't named, such as most elements' outer s, or in no orbital, as between the atoms. Most metals' empty p shells aren't projected on, so their neighbours' counts and shares take in part of that weight.", "The remaining notes are on the crystal's structure and ground state.", "r²SCAN puts Cu's and Ag's filled d levels too high, so such a compound's gap is typically 1 to 2 eV too narrow, and can close."], "values": {"filled_shells": {"Ag 4d": {"electrons_per_atom": 9.8, "centre_eV": -1.53, "lower_mark_eV": -3.3, "upper_mark_eV": -0.6}, "V 3d": {"electrons_per_atom": 2.6, "centre_eV": -6.41, "lower_mark_eV": -7.2, "upper_mark_eV": -2.8}, "F 2p": {"electrons_per_atom": 5.5, "centre_eV": -4.74, "lower_mark_eV": -6.7, "upper_mark_eV": -2.5}}, "shares_within_0.3_eV_of_the_valence_band_top_percent": {"Ag 4d": 64, "F 2p": 28, "V 3d": 4, "the rest": 4}, "shares_within_0.3_eV_of_the_conduction_band_bottom_percent": {"V 3d": 72, "F 2p": 23, "Ag 4d": 2, "the rest": 3}, "shares_of_the_highest_filled_state_percent": {"Ag 4d": 63, "F 2p": 32, "V 3d": 3, "the rest": 2}, "shares_of_the_lowest_empty_state_percent": {"V 3d": 72, "F 2p": 19, "Ag 4d": 2, "the rest": 7}}, "structure": {"cell": {"a": 11.578, "b": 7.918, "c": 7.914, "beta": 129.83}, "sites": [["Ag", "8f", 0.2009, 0.1248, 0.3415], ["V", "4e", 0, 0.7357, 0.25], ["F", "4e", 0, 0.2479, 0.25], ["F", "8f", 0.1032, 0.0974, 0.9542], ["F", "8f", 0.1044, 0.4192, 0.9598], ["F", "8f", 0.1351, 0.2516, 0.7105]], "relaxed_in": "r²SCAN", "starting_structure": "a calculated one from the Alexandria database"}, "ground_state": {"method": "r²SCAN", "program": "our DFT code", "energy_above_hull_meV_per_atom": 56, "magnetic_order": "none"}, "run_times": {"this_property": ["Our DFT code, r²SCAN single point with density of states (20 atoms, 6×6×6 k-mesh, 10×10×10 k-mesh for the density of states): 48 s on 16 vCPUs (AMD EPYC)."]}}